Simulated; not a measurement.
{"formula": "Tl3ThF7", "space_group": "Cmcm", "property": "effective masses", "method": {"name": "r²SCAN without spin–orbit coupling or phonons, as the bare bands' conductivity masses, averaged over each edge's carriers at 300 K", "program": "The DFT code and BoltzTraP2 26.3.1", "known_error": "We have no test on the bands of thorium, whose masses depend strongly on the functional."}, "notes": ["A carrier's mass is the harmonic mean over directions.", "The distance to the next band is the least at one k-point, among the states within 0.1 eV of the edge.", "Values are capped at 50 mₑ. A heavier mass is only rough, and the interpolation's noise can make it far too light.", "In reality an actinide's 5f bands are much changed by spin–orbit coupling and by correlation, which are left out, so the figures for any edge that is made of them are only a rough guide.", "Coordinates of k are in the reciprocal axes of the conventional cell.", "The remaining notes are on the crystal's structure and ground state.", "Without spin–orbit coupling, the gap in r²SCAN of a halide of Tl or Pb is typically about 10% too narrow.", "With spin–orbit coupling a gap in r²SCAN is usually too narrow, so it needn't be nearer the real one than the gap without."], "caution": "The crystal's structure or ground state is in some doubt; see the notes after the results.", "structure": {"cell": {"a": 9.713, "b": 19.079, "c": 8.471}, "sites": [["Tl", "8f", 0, 0.1365, 0.0351], ["Tl", "8g", 0.1888, 0.9839, 0.25], ["Tl", "8g", 0.2309, 0.7577, 0.25], ["Th", "8f", 0, 0.3919, 0.5007], ["F", "4a", 0, 0, 0], ["F", "4c", 0, 0.323, 0.25], ["F", "4c", 0, 0.4514, 0.25], ["F", "4c", 0, 0.8608, 0.25], ["F", "8e", 0.3676, 0, 0], ["F", "8f", 0, 0.2766, 0.5664], ["F", "8g", 0.1281, 0.6054, 0.25], ["F", "16h", 0.2262, 0.3652, 0.0582]], "relaxed_in": "r²SCAN", "starting_structure": "a measured one from the Crystallography Open Database"}, "values": {"electron_mass_mₑ": 0.56, "electron_masses_by_direction_mₑ": {"along c": 0.26, "along b": 1.0, "along a": 2.1}, "electron_density_of_states_mass_mₑ": 0.73, "effective_density_of_conduction_states_at_300_K_per_cm3": 1.6e+19, "conduction_bottom_at": "Γ", "distance_to_the_next_conduction_band_eV": 0.4, "hole_mass_mₑ": 1.2, "hole_masses_by_direction_mₑ": {"along c": 0.41, "along a": 46, "along b": "over 50"}, "hole_density_of_states_mass_mₑ": 4.1, "effective_density_of_valence_states_at_300_K_per_cm3": 2e+20, "valence_top_at": "near k = (0.39, 0, 0)", "distance_to_the_next_valence_band_eV": 0.22}, "ground_state": {"method": "r²SCAN", "program": "dft", "energy_above_hull_meV_per_atom": 0, "magnetic_order": "none"}, "notes_on_the_results": {"notes": ["The valence band comes within 0.02 eV of its top at Γ too.", "Holes, whose edge lies at a point near k = (0.39, 0, 0): 0.41 mₑ along c, 46.5 along a and 75 along b, with a harmonic mean of 1.20. Their band comes within 0.02 eV of that edge at Γ, where the gap counts as direct. Their density-of-states mass, with all bands and valleys, is 4.05 mₑ. At the edge's own wavevector, the next band lies 0.35 eV lower. Among the states within 0.1 eV of the edge, that vertical distance falls to about 0.22 eV.", "The remaining notes are on the crystal's structure and ground state.", "The crystal's relaxation began in space group P2_1/m with 44 atoms in the primitive cell, and ended within 0.03 Å of the higher symmetry of space group Cmcm.", "Learned potentials relaxed some other structures of this formula and put them higher, and DFT didn't calculate them, so one may still be lower.", "The ground state's band edges weren't searched for again with spin–orbit coupling, so its gap with that may be too wide."]}, "run_times": {"this_property": ["r²SCAN single point with band energies, 7 runs (44 atoms, 16 k-points): from 10 s (bands at 1 k-point) to 2.9 min (bands at 320 k-points) on 16 vCPUs (AMD EPYC), summing to 9.3 min.", "BoltzTraP2, band interpolation and Boltzmann transport (44 atoms, 6 bands, 685 irreducible k-points): 12 s on 4 vCPUs (AMD EPYC).", "Together these used 2.5 vCPU-hours."]}}